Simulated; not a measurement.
{"formula": "Bi4S3", "space_group": "R-3m", "property": "electron–phonon coupling and superconductivity", "method": {"name": "An attempt at harmonic phonons and their coupling to the electrons by linear response in PBEsol, with spin–orbit coupling, and then at the isotropic Eliashberg equations, with an assumed μ* of 0.13, the conventional value (arXiv:cond-mat/9604124), which we take at the phonons' root mean square energy", "program": "dft"}, "notes": ["The second relaxation and the linear response have no dispersion forces.", "The second relaxation has no spin–orbit coupling.", "It's in PBEsol since we don't run r²SCAN's linear response with spin–orbit coupling."], "caution": "Some of these results are doubtful; see the notes after them.", "values": {"electron_phonon_coupling_lambda": null, "superconducting_temperature_K": null}, "structure": {"cell": {"a": 4.163, "c": 39.859}, "sites": [["Bi", "6c", 0, 0, 0.1442], ["Bi", "6c", 0, 0, 0.2892], ["S", "3a", 0, 0, 0], ["S", "6c", 0, 0, 0.412]], "relaxed_in": "r²SCAN+rVV10", "starting_structure": "a calculated one from the Open Quantum Materials Database"}, "ground_state": {"method": "r²SCAN+rVV10", "program": "dft", "energy_above_hull_meV_per_atom": 42, "magnetic_order": "none"}, "notes_on_the_results": {"notes": ["No value is given. It is a semimetal or a poor metal, with a plasma energy of 1.5 eV in PBEsol, whose few carriers depend too much on the functional and the mesh.", "The run's numbers follow all the same. They may be far off.", "The DFT code relaxed the crystal again in PBEsol, where its volume is 4.0% smaller, its cell's proportions change by 3% and its atoms move by up to 0.10 Å. Linear response gave its harmonic phonons and their coupling to the electrons, with spin–orbit coupling, on a mesh that stands for a supercell 16 Å wide. The electrons' smearing of 0.4 eV, with which the phonons were calculated, can hide a weak charge-density wave. For the sums over the Fermi surface, the phonons and their coupling were interpolated onto a much denser mesh.", "Coupling: λ = 0.12, with 0.08 states per eV per atom at PBEsol's Fermi level. The density of states is averaged over much less than 0.1 eV, and a mean over that range differs from it. The phonons that couple have a logarithmic mean of 10.2 meV and a root mean square of 15.2 meV, so λ⟨ω²⟩ = 27 meV². That product goes inversely as the mass of the atoms that move, so it weighs light atoms most, and compares the strength of scattering only between crystals of like masses. The highest phonon is 28.5 meV.", "Phonons under 14.2 meV give half of λ. By wavevector, the 23% of the zone that couples most strongly gives half. The three lowest of the 21 branches give 24%. By the atoms that move, Bi gives 0.06 and S gives 0.06.", "Transition: the isotropic Eliashberg equations give none down to 0.1 K with an assumed repulsion of μ* = 0.13, or even 0.10.", "The coupling makes the electrons 1 + λ = 1.12 times as heavy, and with that their heat capacity over the temperature is γ = 1.45 mJ/(mol K²) per formula unit. The bands alone give a plasma energy of E = 1.5 eV and a Fermi speed of v = 0.55 × 10⁶ m/s, in the mean over directions. With no isotropic transition, no gap, penetration depth or coherence length is given.", "With an eighth of the points on the mesh for the Fermi surface, λ comes out 6% higher. That is usually mostly the coarser mesh's own error, and no error bar. The full mesh's density of states is within 3% of the converged one. The phonons' own mesh wasn't refined. At q = (0, 0, 1.5) and q = (0.5, 0, 0.5) in the reciprocal axes of the cell that is given, where a distortion would double the primitive cell, the phonons are merely interpolated, so an instability there could be missed.", "The remaining notes are on the crystal's structure and ground state.", "Learned potentials relaxed some other structures of this formula and put them higher, and DFT didn't calculate them, so one may still be lower.", "Spin–orbit coupling takes the ground state's density of states at the Fermi level from 0.12 to 0.09 per eV per atom."], "on_the_method": {"known_error": "In our tests on 11 heavy superconductors it gave 0.4 to 3.4 times the measured transition temperatures, and typically 0.8 times. Those runs had passed the checks that this one failed."}}, "run_times": {"this_property": ["PBEsol single point (7 atoms, 64 k-points): 6 s on 4 vCPUs (Intel Xeon).", "PBEsol relaxation, 2 runs (7 atoms): 16 s (196 k-points, 8 steps) and 29 s (432 k-points, 5 steps) on 4 vCPUs (Intel Xeon).", "PBEsol+SOC DFPT electron–phonon coupling with its ground state, Boltzmann resistivity and Eliashberg equations (7 atoms, 128 k-points, 16-point q-mesh, 3,456-point fine k- and q-mesh): 1.9 h on 60 vCPUs (Intel Xeon).", "Together these used 116 vCPU-hours."]}}